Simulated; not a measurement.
{"formula": "Li3Pb2PaSe6", "space_group": "C2/m", "property": "spin–orbit splittings at the band edges", "method": {"name": "r²SCAN with spin–orbit coupling", "program": "dft", "known_error": "In our tests on 11 semiconductors with no atom heavier than tellurium, r²SCAN's split-off energies were typically 5% under the measured ones (in Carrier and Wei, arXiv:cond-mat/0403409), while its gaps are usually too narrow, and its spin splittings have had only one test against measurement (Sakano et al., arXiv:1205.3005)."}, "notes": ["The bands, and so the gap, were made self-consistent with spin–orbit coupling, with no atom moved.", "The crystal has an inversion, which with time reversal keeps every level twofold, so no band's spins are split.", "Coordinates of k are in the reciprocal axes of the conventional cell.", "The remaining notes are on the crystal's structure and ground state.", "Few compounds of Pa have been made, so a missing competing phase is likelier than usual.", "Without spin–orbit coupling, the gap in r²SCAN+rVV10 of a compound of Pb, Bi or Po can be far wider than the real one, as it is in PbTe and Bi₂Te₃.", "With spin–orbit coupling a gap in r²SCAN+rVV10 is usually too narrow, so it needn't be nearer the real one than the gap without."], "values": {"r²SCAN_gap_without_the_coupling_eV": 1.25, "r²SCAN_gap_with_the_coupling_eV": 1.09, "valence_top_at": "zone-boundary point k = (0, 1, 0)", "conduction_bottom_at": "near k = (0.67, 0, −0.08)", "valence_spin_splitting_meV": 0, "valence_spin_splitting_coefficient_α_eV_Å": 0, "conduction_spin_splitting_meV": 0, "conduction_spin_splitting_coefficient_α_eV_Å": 0}, "structure": {"cell": {"a": 7.272, "b": 12.708, "c": 6.823, "beta": 110.58}, "sites": [["Li", "2a", 0, 0, 0], ["Li", "4g", 0, 0.3437, 0], ["Pb", "4h", 0, 0.1691, 0.5], ["Pa", "2d", 0, 0.5, 0.5], ["Se", "4i", 0.2729, 0, 0.752], ["Se", "8j", 0.2395, 0.3471, 0.7632]], "relaxed_in": "r²SCAN+rVV10", "starting_structure": "a calculated one from the Alexandria database"}, "ground_state": {"method": "r²SCAN+rVV10", "program": "dft", "energy_above_hull_meV_per_atom": 11, "magnetic_order": "none"}, "notes_on_the_results": {"notes": ["Without the coupling, neither edge is a threefold level that lies clear of the other bands, so no split-off energy is given."]}, "run_times": {"this_property": ["r²SCAN single point, 2 runs (12 atoms): 14 s (36 k-points) and 32 s (135 k-points) on 4 vCPUs (Intel Xeon).", "r²SCAN single point with band energies (12 atoms, 36 k-points, bands at 66 k-points): 11 s on 16 vCPUs (Intel Xeon).", "r²SCAN single point with band energies (12 atoms, 36 k-points, bands at 31 k-points): 25 s on 4 vCPUs (Intel Xeon).", "r²SCAN+SOC single point with band energies (12 atoms, 36 k-points, with a search for the band edges over many further k-points): 22 s on 16 vCPUs (Intel Xeon).", "Together these used 14 vCPU-minutes."]}}